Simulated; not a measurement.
{"formula": "BaNi2In5", "space_group": "Immm", "property": "relaxed structure and formation energy", "method": {"name": "r²SCAN", "program": "dft", "known_error": "On alloys and other crystals with few anions or none in our tests, it missed measured formation enthalpies by 0.05 eV per atom and volumes by 1.5% on average. Its competing phases and elements may have used any of our builds. Put on one zero, their energies agreed within 0.13 meV per atom in nine of ten, but about one magnetic run in fifty ended in another state."}, "notes": ["A learned potential took the relaxation's first steps, and DFT finished it. No distortion of lower symmetry was looked for, except any that an order of spins or orbitals brings, so the crystal may be unstable against one.", "The hull is built from a list of measured and predicted phases of these elements, in the same method. Most of those were relaxed by a learned potential and then loosely by DFT, which in a few left the potential's cell as it was.", "In our tests the cohesive energies of 22 transition metals missed by 0.4 eV per atom on average, and a compound carries its elements' errors in proportion.", "The states at the Fermi level are averaged over about 0.1 eV.", "A label such as In1 counts that element's sites, in the structure's order.", "The formation energy is relative to bcc Ba, ferromagnetic fcc Ni and tetragonal In.", "Our list of phases has no other structure of this formula, so none was compared."], "values": {"formation_energy_eV_per_atom": -0.366, "energy_above_hull_meV_per_atom": 28, "cohesive_energy_eV_per_atom": 3.28, "band_gap_eV": 0.0, "states_at_fermi_level_per_eV_per_atom": 0.31, "unenhanced_sommerfeld_coefficient_mJ_per_K2_per_mol_of_atoms": 0.74, "density_g_per_cm3": 7.51, "volume_Å3_per_atom": 22.91, "magnetic_order": "none", "dimensions_of_bonding": 3, "is_polar": false, "nearest_neighbours_Å": {"Ni–In": 2.49, "Ba–In": 3.65}, "neighbours": {"Ba": "14 In (8 at 3.65, 2 at 3.81 and 4 at 3.98 Å), 4 Ni at 3.69 Å and 2 Ba at 4.41 Å", "Ni": "7 In (1 at 2.49, 2 at 2.61 and 4 at 2.76 Å) and 2 Ba at 3.69 Å", "In1": "2 Ni at 2.49 Å (180° apart), 8 In at 3.20 Å and 2 Ba at 3.81 Å", "In2": "3 Ni (1 at 2.61 and 2 at 2.76 Å), 6 In at 2.99 to 3.53 Å and 3 Ba (2 at 3.65 and 1 at 3.98 Å)"}, "lowest_mixture_of_other_formulas": [{"formula": "NiIn", "space_group": "P6/mmm", "share_of_atoms": 0.5, "formation_energy_eV_per_atom": -0.222, "structure_is_from": "the Materials Project"}, {"formula": "BaIn4", "space_group": "I4/mmm", "share_of_atoms": 0.312, "formation_energy_eV_per_atom": -0.513, "structure_is_from": "the Materials Project"}, {"formula": "BaIn2", "space_group": "Imma", "share_of_atoms": 0.188, "formation_energy_eV_per_atom": -0.655, "structure_is_from": "the Materials Project"}], "energy_above_that_mixture_meV_per_atom": 28}, "structure": {"cell": {"a": 4.414, "b": 7.619, "c": 10.897}, "sites": [["Ba", "2a", 0, 0, 0], ["Ni", "4j", 0.5, 0, 0.2715], ["In", "2d", 0.5, 0, 0.5], ["In", "8l", 0, 0.196, 0.3381]], "relaxed_in": "r²SCAN", "before_relaxation": {"source": "a calculated one from the Alexandria database", "space_group": "Immm", "cell": {"a": 4.314, "b": 7.649, "c": 10.542}, "sites": [["Ba", "2a", 0, 0, 0], ["Ni", "4j", 0.5, 0, 0.2635], ["In", "2d", 0.5, 0, 0.5], ["In", "8l", 0, 0.1959, 0.3422]]}}, "notes_on_the_results": {"notes": ["No lower state came from starting with parallel spins."]}, "run_times": {"relaxation_and_ground_state": ["The learned potential PET-OMat, first guess at the structure, which DFT may not use (8 atoms): 13 s on 4 vCPUs (AMD EPYC).", "r²SCAN single point, 5 runs (8 atoms): from 8 s (45 k-points, spin-polarised) to 19 s (540 k-points) on 4 vCPUs (AMD EPYC), summing to 66 s.", "r²SCAN relaxation (8 atoms, 288 k-points, 6 steps): 11 s on 16 vCPUs (AMD EPYC).", "r²SCAN single point with band energies (8 atoms, 288 k-points, bands at 193 k-points): 11 s on 16 vCPUs (AMD EPYC).", "Together these used 11 vCPU-minutes."]}}